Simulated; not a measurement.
{"series": "on several surfaces: first AlEt₃ monomer binds at X–H and loses Et as C₂H₆; and in this step the grafted group loses Et as C₂H₆ to another X–H", "what_changes": "the surface", "about": "These values are gathered from the members' own records, and the series may have further members that aren't given here. A pair of members is compared in the methods that have both. The methods disagree on it if two put it in opposite orders, each by more than any stated margin, and it's otherwise too close to tell if one is within that margin. Signs are counted likewise. A percentage is null where the mean size is within the margin. Agreement between methods doesn't show that they're right.", "quantities": [{"quantity": "the barrier from the lowest earlier minimum on the surface to the saddle, in eV", "methods_and_checks": [{"for": ["AlN(10-10), with one NH₂ on each top Al and one H on each top N", "amorphous InGaZnO₄ with 6.9 OH per nm²", "amorphous Ta₂O₅ with 4.7 OH per nm²", "hydroxylated hexagonal La₂O₃(0001), with 10.0 OH per nm²", "hydroxylated α-Al₂O₃(0001), with 15.3 bridging OH per nm²"], "about": "Plane-wave PAW DFT on slabs in the DFT code, with no zero-point terms. A learned potential proposed the structures, r²SCAN+rVV10 converged them, and any other method is a single point on those. This sort of step missed our check against measurements. Against 4 measured apparent activation energies, of silanes with silica's OH and of water with Al–CH₃, with zero-point terms added, r²SCAN+rVV10 was off by 0.27 eV on average (31% of their mean size), and too low in 2. On the same structures the error was 0.26 eV (30%) in HSE06-D3(BJ), 0.28 eV (33%) in rev-vdW-DF2, 0.48 eV (56%) in RPBE. Of 5 differences over 0.3 eV between those cases, r²SCAN+rVV10 had the right sign in 3, and was off by 0.45 eV (55%) on average. One reference was measured in supercritical CO₂, and one is our slope through two measured rates. No barrier of a metal precursor, or on a nitride, was checked. As a rough test of energies, one molecule's ligand exchanges in r²SCAN+rVV10 released this share of a whole cycle's measured heat, which includes the film's condensation: 72% for Al₂O₃. RPBE has no dispersion term, so can put a state that dispersion binds, as it does a large adsorbed molecule, far too high. The methods' agreement is therefore also counted without it."}, {"for": ["amorphous SiO₂ with 4.1 OH per nm²"], "about": "Plane-wave PAW DFT on slabs in the DFT code, with no zero-point terms. A learned potential proposed the structures, r²SCAN+rVV10 converged them, and any other method is a single point on those. This sort of step missed our check against measurements. Against 4 measured apparent activation energies, of silanes with silica's OH and of water with Al–CH₃, with zero-point terms added, r²SCAN+rVV10 was off by 0.27 eV on average (31% of their mean size), and too low in 2. On the same structures the error was 0.26 eV (30%) in HSE06-D3(BJ), 0.28 eV (33%) in rev-vdW-DF2, 0.48 eV (56%) in RPBE. Of 5 differences over 0.3 eV between those cases, r²SCAN+rVV10 had the right sign in 3, and was off by 0.45 eV (55%) on average. One reference was measured in supercritical CO₂, and one is our slope through two measured rates. No barrier of a metal precursor, or on a nitride, was checked. As a rough test of energies, one molecule's ligand exchanges in r²SCAN+rVV10 released this share of a whole cycle's measured heat, which includes the film's condensation: 72% for Al₂O₃. RPBE has no dispersion term, so can put a state that dispersion binds, as it does a large adsorbed molecule, far too high. The methods' agreement is therefore also counted without it. A value “on a cluster” is a hybrid's on the slab, corrected to the named method on a cluster that is cut from it, and so isn't independent of that hybrid's."}], "members": [{"member": "AlN(10-10), with one NH₂ on each top Al and one H on each top N", "note": "Its own record lists a doubt. Its path starts with a bond already parted, so its barrier may be only a later part's.", "r²SCAN+rVV10": 1.35, "HSE06-D3(BJ)": 1.44, "rev-vdW-DF2": 1.29, "RPBE": 1.33, "ωB97M-V": 1.54}, {"member": "amorphous InGaZnO₄ with 6.9 OH per nm²", "note": "Only a part of the step has a saddle."}, {"member": "amorphous SiO₂ with 4.1 OH per nm²", "note": "Its own record lists a doubt. Its first exchange was kept to paired silanols, and so may be at another site than that exchange's own record has. Its path starts with a bond already parted, so its barrier may be only a later part's. It lies at whichever site of one amorphous patch its own search chose, so a difference from another member can be that of their sites.", "r²SCAN+rVV10": 0.54, "CCSD(T) on a cluster": 0.62, "HSE06-D3(BJ)": 0.56, "rev-vdW-DF2": 0.49, "RPBE": 0.62, "ωB97M-V": 0.6}, {"member": "amorphous Ta₂O₅ with 4.7 OH per nm²", "note": "It lies at whichever site of one amorphous patch its own search chose, so a difference from another member can be that of their sites.", "r²SCAN+rVV10": 0.99, "HSE06-D3(BJ)": 1.08, "rev-vdW-DF2": 0.96, "RPBE": 1.0, "ωB97M-V": 1.17}, {"member": "hydroxylated hexagonal La₂O₃(0001), with 10.0 OH per nm²", "note": "Its own record lists a doubt. Its step draws two distant sites together, and its energies may be far lower at a closer pair.", "r²SCAN+rVV10": 1.09, "HSE06-D3(BJ)": 1.1, "rev-vdW-DF2": 1.04, "RPBE": 0.85, "ωB97M-V": 1.28}, {"member": "hydroxylated α-Al₂O₃(0001), with 15.3 bridging OH per nm²", "r²SCAN+rVV10": 0.72, "HSE06-D3(BJ)": 0.79, "rev-vdW-DF2": 0.69, "RPBE": 0.73, "ωB97M-V": 0.87}], "agreement": {"margin": 0.03, "all methods but RPBE and CCSD(T) on a cluster": {"on_each_member's_sign": {"agree": 5, "disagree": 0}, "on_each_pair's_order": {"agree": 9, "disagree": 0, "too_close_to_tell": 1}}, "all methods": {"on_each_member's_sign": {"agree": 5, "disagree": 0}, "on_each_pair's_order": {"agree": 9, "disagree": 1}}, "HSE06-D3(BJ) against r²SCAN+rVV10": {"on_each_member's_sign": {"agree": 5, "disagree": 0}, "on_each_pair's_order": {"agree": 9, "disagree": 0, "too_close_to_tell": 1}, "mean_difference": 0.056, "mean_absolute_difference_as_percent_of_the_mean_size": 6.0, "mean_absolute_difference_in_changes_between_members_as_percent_of_their_mean_size": 11.6}, "rev-vdW-DF2 against r²SCAN+rVV10": {"on_each_member's_sign": {"agree": 5, "disagree": 0}, "on_each_pair's_order": {"agree": 10, "disagree": 0}, "mean_difference": -0.044, "mean_absolute_difference_as_percent_of_the_mean_size": 4.7, "mean_absolute_difference_in_changes_between_members_as_percent_of_their_mean_size": 4.0}, "ωB97M-V against r²SCAN+rVV10": {"on_each_member's_sign": {"agree": 5, "disagree": 0}, "on_each_pair's_order": {"agree": 10, "disagree": 0}, "mean_difference": 0.154, "mean_absolute_difference_as_percent_of_the_mean_size": 16.4, "mean_absolute_difference_in_changes_between_members_as_percent_of_their_mean_size": 15.1}, "RPBE against r²SCAN+rVV10": {"on_each_member's_sign": {"agree": 5, "disagree": 0}, "on_each_pair's_order": {"agree": 9, "disagree": 1}, "mean_difference": -0.032, "mean_absolute_difference_as_percent_of_the_mean_size": 7.7, "mean_absolute_difference_in_changes_between_members_as_percent_of_their_mean_size": 33.7}}}, {"quantity": "the largest rise on the whole way from the reactants to the products, any desorption included, in eV", "methods_and_checks": [{"for": ["AlN(10-10), with one NH₂ on each top Al and one H on each top N", "amorphous InGaZnO₄ with 6.9 OH per nm²", "amorphous Ta₂O₅ with 4.7 OH per nm²", "hydroxylated hexagonal La₂O₃(0001), with 10.0 OH per nm²", "hydroxylated α-Al₂O₃(0001), with 15.3 bridging OH per nm²"], "about": "Plane-wave PAW DFT on slabs in the DFT code, with no zero-point terms. A learned potential proposed the structures, r²SCAN+rVV10 converged them, and any other method is a single point on those. This sort of step missed our check against measurements. Against 4 measured apparent activation energies, of silanes with silica's OH and of water with Al–CH₃, with zero-point terms added, r²SCAN+rVV10 was off by 0.27 eV on average (31% of their mean size), and too low in 2. On the same structures the error was 0.26 eV (30%) in HSE06-D3(BJ), 0.28 eV (33%) in rev-vdW-DF2, 0.48 eV (56%) in RPBE. Of 5 differences over 0.3 eV between those cases, r²SCAN+rVV10 had the right sign in 3, and was off by 0.45 eV (55%) on average. One reference was measured in supercritical CO₂, and one is our slope through two measured rates. No barrier of a metal precursor, or on a nitride, was checked. As a rough test of energies, one molecule's ligand exchanges in r²SCAN+rVV10 released this share of a whole cycle's measured heat, which includes the film's condensation: 72% for Al₂O₃. RPBE has no dispersion term, so can put a state that dispersion binds, as it does a large adsorbed molecule, far too high. The methods' agreement is therefore also counted without it."}, {"for": ["amorphous SiO₂ with 4.1 OH per nm²"], "about": "Plane-wave PAW DFT on slabs in the DFT code, with no zero-point terms. A learned potential proposed the structures, r²SCAN+rVV10 converged them, and any other method is a single point on those. This sort of step missed our check against measurements. Against 4 measured apparent activation energies, of silanes with silica's OH and of water with Al–CH₃, with zero-point terms added, r²SCAN+rVV10 was off by 0.27 eV on average (31% of their mean size), and too low in 2. On the same structures the error was 0.26 eV (30%) in HSE06-D3(BJ), 0.28 eV (33%) in rev-vdW-DF2, 0.48 eV (56%) in RPBE. Of 5 differences over 0.3 eV between those cases, r²SCAN+rVV10 had the right sign in 3, and was off by 0.45 eV (55%) on average. One reference was measured in supercritical CO₂, and one is our slope through two measured rates. No barrier of a metal precursor, or on a nitride, was checked. As a rough test of energies, one molecule's ligand exchanges in r²SCAN+rVV10 released this share of a whole cycle's measured heat, which includes the film's condensation: 72% for Al₂O₃. RPBE has no dispersion term, so can put a state that dispersion binds, as it does a large adsorbed molecule, far too high. The methods' agreement is therefore also counted without it. A value “on a cluster” is a hybrid's on the slab, corrected to the named method on a cluster that is cut from it, and so isn't independent of that hybrid's."}], "members": [{"member": "AlN(10-10), with one NH₂ on each top Al and one H on each top N", "note": "Its own record lists a doubt. Its path starts with a bond already parted, so its barrier may be only a later part's.", "r²SCAN+rVV10": 1.35, "HSE06-D3(BJ)": 1.44, "rev-vdW-DF2": 1.29, "RPBE": 1.33, "ωB97M-V": 1.54}, {"member": "amorphous InGaZnO₄ with 6.9 OH per nm²", "note": "Its own record lists a doubt. Its largest rise ends at a product far above its lowest. It lies at whichever site of one amorphous patch its own search chose, so a difference from another member can be that of their sites.", "r²SCAN+rVV10": 1.18, "HSE06-D3(BJ)": 1.23, "rev-vdW-DF2": 0.88, "RPBE": 1.21}, {"member": "amorphous SiO₂ with 4.1 OH per nm²", "note": "Its own record lists a doubt. Its first exchange was kept to paired silanols, and so may be at another site than that exchange's own record has. Its path starts with a bond already parted, so its barrier may be only a later part's. It lies at whichever site of one amorphous patch its own search chose, so a difference from another member can be that of their sites.", "r²SCAN+rVV10": 0.54, "CCSD(T) on a cluster": 0.62, "HSE06-D3(BJ)": 0.56, "rev-vdW-DF2": 0.49, "RPBE": 0.62, "ωB97M-V": 0.6}, {"member": "amorphous Ta₂O₅ with 4.7 OH per nm²", "note": "It lies at whichever site of one amorphous patch its own search chose, so a difference from another member can be that of their sites.", "r²SCAN+rVV10": 0.99, "HSE06-D3(BJ)": 1.08, "rev-vdW-DF2": 0.96, "RPBE": 1.0, "ωB97M-V": 1.17}, {"member": "hydroxylated hexagonal La₂O₃(0001), with 10.0 OH per nm²", "note": "Its own record lists a doubt. Its step draws two distant sites together, and its energies may be far lower at a closer pair.", "r²SCAN+rVV10": 1.09, "HSE06-D3(BJ)": 1.1, "rev-vdW-DF2": 1.04, "RPBE": 0.85, "ωB97M-V": 1.28}, {"member": "hydroxylated α-Al₂O₃(0001), with 15.3 bridging OH per nm²", "r²SCAN+rVV10": 0.72, "HSE06-D3(BJ)": 0.79, "rev-vdW-DF2": 0.69, "RPBE": 0.73, "ωB97M-V": 0.87}], "agreement": {"margin": 0.03, "all methods but RPBE and CCSD(T) on a cluster": {"on_each_member's_sign": {"agree": 6, "disagree": 0}, "on_each_pair's_order": {"agree": 12, "disagree": 2, "too_close_to_tell": 1}}, "all methods": {"on_each_member's_sign": {"agree": 6, "disagree": 0}, "on_each_pair's_order": {"agree": 12, "disagree": 3}}, "HSE06-D3(BJ) against r²SCAN+rVV10": {"on_each_member's_sign": {"agree": 6, "disagree": 0}, "on_each_pair's_order": {"agree": 14, "disagree": 0, "too_close_to_tell": 1}, "mean_difference": 0.055, "mean_absolute_difference_as_percent_of_the_mean_size": 5.6, "mean_absolute_difference_in_changes_between_members_as_percent_of_their_mean_size": 11.4}, "rev-vdW-DF2 against r²SCAN+rVV10": {"on_each_member's_sign": {"agree": 6, "disagree": 0}, "on_each_pair's_order": {"agree": 13, "disagree": 2}, "mean_difference": -0.0867, "mean_absolute_difference_as_percent_of_the_mean_size": 8.9, "mean_absolute_difference_in_changes_between_members_as_percent_of_their_mean_size": 26.0}, "ωB97M-V against r²SCAN+rVV10": {"on_each_member's_sign": {"agree": 5, "disagree": 0}, "on_each_pair's_order": {"agree": 10, "disagree": 0}, "mean_difference": 0.154, "mean_absolute_difference_as_percent_of_the_mean_size": 16.4, "mean_absolute_difference_in_changes_between_members_as_percent_of_their_mean_size": 15.1}, "RPBE against r²SCAN+rVV10": {"on_each_member's_sign": {"agree": 6, "disagree": 0}, "on_each_pair's_order": {"agree": 14, "disagree": 1}, "mean_difference": -0.0217, "mean_absolute_difference_as_percent_of_the_mean_size": 6.6, "mean_absolute_difference_in_changes_between_members_as_percent_of_their_mean_size": 31.6}}}, {"quantity": "the reaction energy, in eV", "methods_and_checks": [{"for": ["AlN(10-10), with one NH₂ on each top Al and one H on each top N", "amorphous InGaZnO₄ with 6.9 OH per nm²", "amorphous Ta₂O₅ with 4.7 OH per nm²", "hydroxylated hexagonal La₂O₃(0001), with 10.0 OH per nm²", "hydroxylated α-Al₂O₃(0001), with 15.3 bridging OH per nm²"], "about": "Plane-wave PAW DFT on slabs in the DFT code, with no zero-point terms. A learned potential proposed the structures, r²SCAN+rVV10 converged them, and any other method is a single point on those. This sort of step missed our check against measurements. Against 4 measured apparent activation energies, of silanes with silica's OH and of water with Al–CH₃, with zero-point terms added, r²SCAN+rVV10 was off by 0.27 eV on average (31% of their mean size), and too low in 2. On the same structures the error was 0.26 eV (30%) in HSE06-D3(BJ), 0.28 eV (33%) in rev-vdW-DF2, 0.48 eV (56%) in RPBE. Of 5 differences over 0.3 eV between those cases, r²SCAN+rVV10 had the right sign in 3, and was off by 0.45 eV (55%) on average. One reference was measured in supercritical CO₂, and one is our slope through two measured rates. No barrier of a metal precursor, or on a nitride, was checked. As a rough test of energies, one molecule's ligand exchanges in r²SCAN+rVV10 released this share of a whole cycle's measured heat, which includes the film's condensation: 72% for Al₂O₃. RPBE has no dispersion term, so can put a state that dispersion binds, as it does a large adsorbed molecule, far too high. The methods' agreement is therefore also counted without it."}, {"for": ["amorphous SiO₂ with 4.1 OH per nm²"], "about": "Plane-wave PAW DFT on slabs in the DFT code, with no zero-point terms. A learned potential proposed the structures, r²SCAN+rVV10 converged them, and any other method is a single point on those. This sort of step missed our check against measurements. Against 4 measured apparent activation energies, of silanes with silica's OH and of water with Al–CH₃, with zero-point terms added, r²SCAN+rVV10 was off by 0.27 eV on average (31% of their mean size), and too low in 2. On the same structures the error was 0.26 eV (30%) in HSE06-D3(BJ), 0.28 eV (33%) in rev-vdW-DF2, 0.48 eV (56%) in RPBE. Of 5 differences over 0.3 eV between those cases, r²SCAN+rVV10 had the right sign in 3, and was off by 0.45 eV (55%) on average. One reference was measured in supercritical CO₂, and one is our slope through two measured rates. No barrier of a metal precursor, or on a nitride, was checked. As a rough test of energies, one molecule's ligand exchanges in r²SCAN+rVV10 released this share of a whole cycle's measured heat, which includes the film's condensation: 72% for Al₂O₃. RPBE has no dispersion term, so can put a state that dispersion binds, as it does a large adsorbed molecule, far too high. The methods' agreement is therefore also counted without it. A value “on a cluster” is a hybrid's on the slab, corrected to the named method on a cluster that is cut from it, and so isn't independent of that hybrid's."}], "members": [{"member": "AlN(10-10), with one NH₂ on each top Al and one H on each top N", "note": "Its own record lists a doubt. Its path starts with a bond already parted, so its barrier may be only a later part's.", "r²SCAN+rVV10": 0.18, "HSE06-D3(BJ)": 0.21, "rev-vdW-DF2": 0.02, "RPBE": -0.74, "ωB97M-V": 0.23}, {"member": "amorphous InGaZnO₄ with 6.9 OH per nm²", "note": "Its own record lists a doubt. Its largest rise ends at a product far above its lowest. It lies at whichever site of one amorphous patch its own search chose, so a difference from another member can be that of their sites.", "r²SCAN+rVV10": -0.54, "HSE06-D3(BJ)": -0.32, "rev-vdW-DF2": -0.65, "RPBE": -0.83}, {"member": "amorphous SiO₂ with 4.1 OH per nm²", "note": "Its own record lists a doubt. Its first exchange was kept to paired silanols, and so may be at another site than that exchange's own record has. Its path starts with a bond already parted, so its barrier may be only a later part's. It lies at whichever site of one amorphous patch its own search chose, so a difference from another member can be that of their sites.", "r²SCAN+rVV10": -0.65, "CCSD(T) on a cluster": -0.71, "HSE06-D3(BJ)": -0.61, "rev-vdW-DF2": -0.73, "RPBE": -1.28, "ωB97M-V": -0.66}, {"member": "amorphous Ta₂O₅ with 4.7 OH per nm²", "note": "It lies at whichever site of one amorphous patch its own search chose, so a difference from another member can be that of their sites.", "r²SCAN+rVV10": -0.81, "HSE06-D3(BJ)": -0.68, "rev-vdW-DF2": -0.84, "RPBE": -1.25, "ωB97M-V": -0.74}, {"member": "hydroxylated hexagonal La₂O₃(0001), with 10.0 OH per nm²", "note": "Its own record lists a doubt. Its step draws two distant sites together, and its energies may be far lower at a closer pair.", "r²SCAN+rVV10": -0.49, "HSE06-D3(BJ)": -0.5, "rev-vdW-DF2": -0.66, "RPBE": -1.56, "ωB97M-V": -0.36}, {"member": "hydroxylated α-Al₂O₃(0001), with 15.3 bridging OH per nm²", "r²SCAN+rVV10": -1.68, "HSE06-D3(BJ)": -1.6, "rev-vdW-DF2": -1.63, "RPBE": -2.13, "ωB97M-V": -1.66}], "agreement": {"margin": 0.03, "all methods but RPBE and CCSD(T) on a cluster": {"on_each_member's_sign": {"agree": 5, "disagree": 0, "too_close_to_tell": 1}, "on_each_pair's_order": {"agree": 14, "disagree": 1}}, "all methods": {"on_each_member's_sign": {"agree": 5, "disagree": 1}, "on_each_pair's_order": {"agree": 11, "disagree": 3, "too_close_to_tell": 1}}, "HSE06-D3(BJ) against r²SCAN+rVV10": {"on_each_member's_sign": {"agree": 6, "disagree": 0}, "on_each_pair's_order": {"agree": 14, "disagree": 1}, "mean_difference": 0.0817, "mean_absolute_difference_as_percent_of_the_mean_size": 11.7, "mean_absolute_difference_in_changes_between_members_as_percent_of_their_mean_size": 14.4}, "rev-vdW-DF2 against r²SCAN+rVV10": {"on_each_member's_sign": {"agree": 5, "disagree": 0, "too_close_to_tell": 1}, "on_each_pair's_order": {"agree": 14, "disagree": 0, "too_close_to_tell": 1}, "mean_difference": -0.0833, "mean_absolute_difference_as_percent_of_the_mean_size": 13.8, "mean_absolute_difference_in_changes_between_members_as_percent_of_their_mean_size": 14.7}, "ωB97M-V against r²SCAN+rVV10": {"on_each_member's_sign": {"agree": 5, "disagree": 0}, "on_each_pair's_order": {"agree": 10, "disagree": 0}, "mean_difference": 0.052, "mean_absolute_difference_as_percent_of_the_mean_size": 7.3, "mean_absolute_difference_in_changes_between_members_as_percent_of_their_mean_size": 8.2}, "RPBE against r²SCAN+rVV10": {"on_each_member's_sign": {"agree": 5, "disagree": 1}, "on_each_pair's_order": {"agree": 11, "disagree": 3, "too_close_to_tell": 1}, "mean_difference": -0.633, "mean_absolute_difference_as_percent_of_the_mean_size": 87.4, "mean_absolute_difference_in_changes_between_members_as_percent_of_their_mean_size": 53.2}}}]}